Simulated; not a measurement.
{"formula": "La3OsO7", "space_group": "Cmcm", "property": "lattice thermal conductivity", "of": {"temperature_K": 600}, "method": {"name": "the phonons' Boltzmann equation with three-phonon, four-phonon and isotope scattering but none by spins, and wave-like tunnelling between branches, on forces from r²SCAN", "program": "The DFT code, phono3py 4.13 and FourPhonon 1.3, with our own scripts for the force constants", "known_error": "In our tests near 300 K, some in PBEsol, crystals that were too anharmonic for this method or had imaginary modes came out at 0.3 to 4 times the measured value."}, "notes": ["The crystal is taken as perfectly ordered, and any mixing of its elements on one kind of site, as in a solid solution, would usually lower the conductivity, and greatly if their masses differ widely.", "An element's sites are numbered in the order in which the structure lists them.", "Wavevectors q are in the reciprocal axes of the conventional cell.", "The values leave out spin–orbit coupling.", "The remaining notes are on the crystal's structure and ground state.", "With spin–orbit coupling a gap in r²SCAN is usually too narrow, so it needn't be nearer the real one than the gap without.", "The magnetic orders were compared without spin–orbit coupling, which is strong on Os, and can change which is lowest.", "r²SCAN can choose the wrong magnetic order, or give one to a crystal that really has none."], "caution": "Some of these results are doubtful; see the notes after them.", "values": {"conductivity_W_per_m_K": null}, "structure": {"cell": {"a": 11.211, "b": 7.509, "c": 7.636}, "sites": [["La", "4a", 0, 0, 0], ["La", "8g", 0.2235, 0.3105, 0.25], ["Os", "4b", 0, 0.5, 0], ["O", "4c", 0, 0.4299, 0.25], ["O", "8g", 0.1303, 0.0306, 0.25], ["O", "16h", 0.1235, 0.3168, 0.538]], "relaxed_in": "r²SCAN", "starting_structure": "a calculated one from the Materials Project"}, "ground_state": {"method": "r²SCAN", "program": "dft", "energy_above_hull_meV_per_atom": 0, "magnetic_order": "antiferromagnetic"}, "notes_on_the_results": {"notes": ["The conductivity isn't settled, since at 600 K the calculated widths of its phonons are on average 17.6% of their frequencies, counting none as over 100%, and we trust this perturbation theory only up to 8%. The fitted force constants give no imaginary phonon.", "The solution itself came to 1.18 W/(m K), as a mean over directions. That and the figures below may be far off, and count as no values. In our tests, crystals that were too anharmonic mostly came out at 0.4 to 0.9 times their measured conductivities, but CuI at 4 times. The force constants were fitted to the forces in 32 randomly displaced supercells, with Born charges found by perturbation theory with PBEsol+U, on the crystal as relaxed in that, with a U of 2.5 eV on Os.", "By direction, the solution came to 1.07 W/(m K) along a, 0.99 along b and 1.46 along c.", "The forces are those of the antiferromagnetic state that was calculated, at 0 K. Its spins then have less symmetry than the crystal, so the fit averages the force constants over their domains, and misses the harmonic forces by 0.5%. Heat that the spins carry is left out, and so is their scattering of phonons. That scattering would lower the lattice's part, above all where the spins are disordered. In our test at 300 K, MnF₂, MnO and MnTe, and NiO and Fe₂O₃ with a U, came out at 0.7 to 1.4 times their measured conductivities, but Cr₂O₃ at 3.4 times.", "The heat capacity is 2.68 MJ/(m³ K). In displacements as large as classical thermal motion's, the cubic forces are 22% of the harmonic ones. The strongest bonds set that figure, which says little of a loosely held atom. Over all the modes, most of which carry little heat, the phonons' widths are on average 17.6% of their frequencies. Four-phonon collisions make 31% of the scattering of those that carry the heat.", "Half of the heat is carried by phonons below 85 cm⁻¹, and nine tenths below 516, in a spectrum that reaches 745. Half is carried by free paths of over 1.4 nm, in modes that hold 1.6% of the heat capacity. Half is carried by phonons that are faster than 2.5 km/s, and half by those that live longer than 0.65 ps. These medians follow whichever modes still carry the heat, so more scattering can raise them.", "By frequency, in steps of 100 cm⁻¹ from zero, the shares of the heat are 53, 17, 8, 7, 4 and 7%, with 5% above 600. By branch, counted from the lowest at each wavevector, the first 6 carry 10, 22, 1, 3, 11 and 3%, and the other 60 together 50%.", "These are the 8 modes with the largest shares of the heat on this mesh of 250 wavevectors, each with its number of equivalent wavevectors, its frequency, speed and lifetime, and their joint share: branch 2 at q = (1/5, 0, 0), ×2, 19 cm⁻¹, 3.2 km/s, 22 ps, 5.0%; branch 2 at q = (1/5, 0, 1/5), ×4, 32 cm⁻¹, 2.8 km/s, 10.0 ps, 4.8%; branch 5 at q = (1/5, 0, 1/5), ×4, 61 cm⁻¹, 5.3 km/s, 2.6 ps, 4.3%; branch 2 at q = (1/5, 1/5, 0), ×4, 30 cm⁻¹, 2.7 km/s, 8.8 ps, 4.0%; branch 1 at q = (0, 1/5, 0), ×2, 23 cm⁻¹, 2.6 km/s, 15 ps, 3.9%; branch 5 at q = (0, 0, 1/5), ×2, 51 cm⁻¹, 5.3 km/s, 2.4 ps, 2.6%; branch 2 at q = (0, 0, 1/5), ×2, 28 cm⁻¹, 3.2 km/s, 6.2 ps, 2.4%; branch 5 at q = (2/5, 0, 0), ×2, 69 cm⁻¹, 5.2 km/s, 3.7 ps, 2.1%. The modes nearest Γ also stand for the longer waves that the mesh misses, so their shares, and those of the lowest frequencies, depend on the mesh. The four-phonon rates are sampled at random, so the lifetime and share of a mode that is scattered mostly that way can be far off.", "It would be 40% higher without four-phonon scattering, the same with one isotope of each element, and the same by relaxation times, which treat every collision as resisting the flow. Tunnelling between modes gives 52% of it, or 0.61 W/(m K), which is left out of the shares of the heat above. Our own correction for the longest sound waves, which phono3py's mesh samples poorly, gives 6% of the conductivity. In grains of 100 nm, whose walls scatter every phonon, it is 1.12 W/(m K), or 95% as much. That includes 0.61 W/(m K) of tunnelling, which was calculated again with the walls' scattering added to the modes' widths. Of the heat in those grains, tunnelling aside, half is carried below 121 cm⁻¹ and nine tenths below 527, and the lowest three branches carry 27%. With tunnelling, the conductivity within such a grain is 1.01 W/(m K) along a, 0.95 along b and 1.41 along c. Tunnelling isn't calculated again for the mean values without four-phonon scattering and with one isotope of each element, but is held at 0.61 W/(m K).", "By the fitted force constants, the lowest optical mode at Γ is 44 cm⁻¹, moving the atoms mostly along b, with 96% of its kinetic energy on La (96% on La1); and the lowest mode of the waves that double the cell, at the zone-boundary point q = (1, 0, 0), is 34 cm⁻¹, moving the atoms mostly along b, with 95% of its kinetic energy on La (92% on La1). Under 40 cm⁻¹ the fit can be off by tens of cm⁻¹, and can hide a weak instability. A mode can be low because its atoms are heavy, so these shares needn't show which atom is held most loosely.", "At 600 K its phonons are strongly damped. Heat then also shifts their frequencies, which is left out, and can change the value by a third or more.", "A separate calculation of its harmonic spectrum, by frozen waves, found no imaginary mode at its own wavevectors.", "The remaining notes are on the crystal's structure and ground state.", "The ground state's band edges weren't searched for again with spin–orbit coupling, so its gap with that may be too wide.", "Without a U, the gap in r²SCAN of a compound with moments on an open d shell can be several times too narrow."]}, "run_times": {"this_property": ["Drawing of randomly displaced supercells: 3 s on 4 vCPUs (AMD EPYC).", "r²SCAN single point, 36 runs (spin-polarised): from 61 s (176 atoms, 4 k-points) to 5.2 min (220 atoms, 2×2×2 k-mesh) on 16 vCPUs (AMD EPYC), summing to 82 min.", "PBEsol+U single point, 2 runs (44 atoms, spin-polarised): 14 s (18 k-points) and 32 s (75 k-points) on 16 vCPUs (AMD EPYC).", "PBEsol+U relaxation (44 atoms, 18 k-points, spin-polarised, 6 steps): 25 s on 16 vCPUs (AMD EPYC).", "PBEsol+U single point with band energies, 2 runs (44 atoms, 75 k-points, spin-polarised): 45 s (bands at 22 k-points) and 92 s (bands at 67 k-points) on 16 vCPUs (AMD EPYC).", "PBEsol+U DFPT permittivity and Born charges with their ground state (44 atoms, 40 k-points, further k-points of its own for the field's response, spin-polarised): 3.2 min on 16 vCPUs (AMD EPYC).", "phono3py and FourPhonon, phonon Boltzmann transport with three-phonon scattering and randomly sampled four-phonon processes, after a fit of force constants to given forces (22 atoms, 250 three-phonon q-points): 5.8 min on 16 vCPUs (Intel Xeon).", "Together these used 25 vCPU-hours."]}}